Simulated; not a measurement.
{"formula": "Ni3PdSi4", "space_group": "P2_1/m", "property": "dilute substitutional solute", "of": {"solute": "Ga"}, "method": {"name": "r²SCAN supercell, relaxed in a fixed cell and corrected for its strain", "program": "dft", "known_error": "In pure non-magnetic metals, plain r²SCAN missed 22 measured heats of solution by 0.13 eV on average and up to 0.5, 32 changes of volume by 0.6 Å³ and up to 3.8, with transition metals' the worst, and 18 bindings with a vacancy by 0.07 eV and up to 0.2, and all three heats at saturation were 0.3 to 0.7 eV too high; no compound was checked."}, "notes": ["One atom of Ga took the place of one of Si or Pd or Ni in a supercell of 96 atoms that repeats every 10.5 Å, and the atoms were relaxed in the fixed cell. Each of eight unlike sites was calculated.", "No site between the atoms was calculated. Each relaxation kept its starting symmetry, so a lower form with less would have been missed. Zero-point motion and the entropy of vibrations are left out.", "An element's sites are numbered in the order in which the structure lists them."], "values": {"replaces": "Si", "site": ["Si", "2e", 0.2023, 0.25, 0.0392], "heat_of_solution_from_its_element_eV": -0.22, "chemical_potential_of_the_replaced_atom_for_that_heat_from_its_element_eV": -0.1, "heat_of_solution_at_saturation_eV": 0.1, "change_of_volume_Å3_per_solute_atom": 1.7}, "structure": {"cell": {"a": 5.247, "b": 3.362, "c": 11.474, "beta": 90.28}, "sites": [["Ni", "2e", 0.0026, 0.25, 0.3509], ["Ni", "2e", 0.5063, 0.25, 0.4103], ["Ni", "2e", 0.5079, 0.25, 0.9006], ["Pd", "2e", 0.0063, 0.25, 0.8412], ["Si", "2e", 0.1786, 0.25, 0.5395], ["Si", "2e", 0.2023, 0.25, 0.0392], ["Si", "2e", 0.6615, 0.25, 0.2203], ["Si", "2e", 0.6766, 0.25, 0.6979]], "relaxed_in": "r²SCAN", "starting_structure": "an ordered model of a disordered alloy, made by putting other elements into a structure from the Materials Project or the Crystallography Open Database and relaxing it with the learned potential PET-OMat"}, "ground_state": {"method": "r²SCAN", "program": "dft", "energy_above_hull_meV_per_atom": 32, "magnetic_order": "none"}, "notes_on_the_results": {"notes": ["Its heat of solution on Si2 is −0.22 eV, counted from α-Ga (space group Cmce), so dissolving it gives off heat. That is for the growth of the host that favours the solute most, with a chemical potential, counted from the element at 0 K, of −0.10 eV for Si, in equilibrium with solid NiSi from the Materials Project and solid NiPdSi (structure by analogy). It would be −0.13 eV on Si4, −0.12 eV on Si3, 0.00 eV on Si1, 1.55 eV on Pd, 1.64 eV on Ni3, 1.66 eV on Ni1 and 1.82 eV on Ni2, in the growth that favours each. At saturation the heat on Si2 is 0.10 eV, with chemical potentials, counted from the elements at 0 K, of −0.32 eV for Ga and −0.10 eV for Si, in equilibrium with solid NiSi from the Materials Project and solid PdGa from the Materials Project. The higher that is, the less dissolves. The host lies 32 meV per atom above its competing phases, which set the chemical potentials. Its own atoms' are on average that much higher, and one element's may be several times that, which would shift the heats.", "Relaxing moves the nearest atoms: 3 Ni by 0.08 Å outwards on average; 3 Pd by 0.07 Å outwards on average. By the cell's stress and the host's bulk modulus, each atom of Ga would swell the crystal by 1.7 Å³, or 13% of a mean atom's volume. No moment was put on the solute."]}, "run_times": {"this_property": ["Choice of a supercell: 3 s on 16 vCPUs (AMD EPYC).", "r²SCAN single point, 19 runs: from 19 s (16 atoms, 720 k-points) to 7.7 min (96 atoms, 120 k-points) on 16 vCPUs (AMD EPYC), summing to 82 min.", "r²SCAN relaxation in a fixed cell, 16 runs (96 atoms, 3×3×3 k-mesh): from 1.8 min (4 steps) to 5.2 min (5 steps) on 16 vCPUs (AMD EPYC), summing to 47 min.", "Together these used 34 vCPU-hours.", "Its runs, timed or not, include those on the perfect crystal, but not any shared ones behind its elements' energies and its competing phases."]}}